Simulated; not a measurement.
{"step": "WF6* + H* → WF5* + HF*", "face": "tetragonal WSi₂(112)", "about": "Part of a network of reactions for the thermal atomic layer deposition of WSi2 on itself. The slab was cut from the crystal at rev-vdW-DF2's lattice (a = 3.226, c = 7.858 Å), and is 8.4 Å thick, with its lowest 57% of atoms held and Si outermost. In rev-vdW-DF2 it had the lowest surface energy of 19 endings of 9 low-index faces that aren't polar, each in its smallest cell, at chemical potentials midway between those of the film's equilibria with its two neighbouring solids. In rev-vdW-DF2's tests of this slab with Cl, CO and an adatom, a finer k-mesh than the energies' moved an energy of adsorption by up to 0.005 eV (0.3%), a wider cell (where the site was the same) by 0.04 eV (2.4%), and more held layers by 0.09 eV (5.5%), where the percentages are of those energies' mean size. Its outer atoms shift off their symmetric places, in patterns that lie within 0.02 eV a cell of one another. The film is taken to be this form of the crystal, though it may grow in another, or be amorphous.", "method": "Plane-wave PAW DFT in our DFT code. rev-vdW-DF2 made the structures and vibrations, from starts that learned potentials proposed, and r²SCAN+rVV10, optB88-vdW and RPBE are single points on those structures. optB88-vdW is close kin to rev-vdW-DF2, so their agreement shows little, and RPBE has no dispersion, so it binds large fragments too weakly. A star marks what is adsorbed. Each fragment is alone in its cell on a clean face, where a film that grows is crowded and rough. Energies are electronic, with no zero-point energy unless they say so. The slab is W24Si60, with its lowest 48 atoms held, in a cell of 1.24 nm² by 27.5 Å, with a dipole correction. Its k-mesh is 2×2 shifted for structures and 3×3 for energies, which are extrapolated from a Gaussian smearing of 0.2 eV. Each energy had a search for lower electronic states. rev-vdW-DF2's also tested for a magnet, and the other methods have spin only where it found one. Wavenumbers are with the slab held still, so by the reduced mass the stretch of a bond to one of its atoms is too low, by up to about half where that atom is much the lighter. Reactants and products are each at their lowest found, and apart, from runs that aren't among those timed here. For a metal complex that any cycle doses, a whole silane, H2, O2, O3 and N2O, that is only among the forms in which it lands from the gas. Atoms count as bonded within 1.22 times the sum of their covalent radii plus 0.1 Å, and hollows of different stacking aren't told apart.", "search": "The learned potential PET-MAD began 36 scans and 80 guesses with the bonds half made, and refined the lowest, which it also tried at 24 other places. Another learned potential climbed from 32 copies of the lowest tops. DFT tried 2 of the lowest paths, and a lower one may exist. Moves between sites and conformers are taken to be faster than the step. One calculator jumped between all these structures, which is the likely cause of any warning on its trajectory's energy.", "known_errors": ["Against 15 barriers of small molecules on Ru, Rh, Ir and NiAl, derived from measurements (three are those of functionals that match molecular beams, one of them RPBE), the mean absolute error was 0.41 eV (46% of the mean size) in rev-vdW-DF2, 0.50 (55%) in r²SCAN+rVV10, 0.35 (39%) in optB88-vdW and 0.16 (18%) in RPBE. On average rev-vdW-DF2 put the 7 from the gas 0.56 eV (77%) too low, the 5 splittings on the surface 0.29 eV (31%) too low and the 3 recombinations 0.28 eV (22%) too high. In rev-vdW-DF2, 29 differences between them of over 0.2 eV (0.87 on average) were 58% off, and 86% had the right sign. So rev-vdW-DF2 missed our pass mark (0.2 eV and 25%, with differences under 50% off and 85% right in sign). RPBE met it. Trends between faces are barely tested. No measured case had a halogen, a precursor or a large ligand, or was on Mo or a silicide.", "In all 26 whole reactions that were checked against tabulated enthalpies (of metal halides, carbonyls and RuO₄), all four methods put the way from the gaseous precursor to the film too far uphill, by a mean 1.6 to 1.9 eV a molecule (47% to 57% of the mean size). Their spread doesn't show this error, and how it's shared among the steps is unknown.", "A random 162 steps were searched again on PET-MAD alone, about three times as hard and from another seed. In rev-vdW-DF2 its top was over 0.1 eV lower (about 14% of a typical barrier) in 24, and that much higher in 11. Only 10 of the lower ones were converged saddles that lead to the products, and those were at most 0.5 eV lower.", "As a test of the program alone, VASP made r²SCAN+rVV10 single points on the same structures for 1099 steps of smaller fragments without spin. Its barriers differed from our DFT code's by a mean 0.004 eV (0.6% of their mean size), and by at most 0.03."], "outcome": "On the lowest proposed path DFT couldn't converge this step's saddle, so the barrier is only an estimate, which may be too high or too low. The top is no stationary point: DFT relaxed it with its reacting coordinates held where PET-MAD's path was highest, and with springs on any other bond within the adsorbate that was about to part. ", "reaction_energy_eV": {"rev-vdW-DF2": 0.81, "r²SCAN+rVV10": 1.06, "optB88-vdW": 0.93, "RPBE": 0.95, "range": "0.25 eV, 27% of their mean size (0.25 eV without RPBE)", "signs": "agree"}, "in_rev-vdW-DF2": {"apart": {"WF6*": "F to 1 Si (×2)", "H*": "H to 1 Si", "WF5*": "W to 1 Si and 1 W; F to 1 Si", "HF*": "no bond to the slab"}, "at_the_top": {"bonds_to_the_slab_Å": {"W1–Si(s)": [2.72], "W1–W(s)": [3.12], "F7–Si(s)": [1.67]}, "own_bonds_Å": {"W1–F2": 1.92, "W1–F3": 1.87, "W1–F4": 1.89, "W1–F5": 2.21, "W1–F6": 1.89, "W1–F7": 2.42, "F5–H8": 1.13}, "bader_charge_e": -0.99, "bader_charges_e": {"W1": 2.48, "F2": -0.65, "F3": -0.55, "F4": -0.61, "F5": -0.62, "F6": -0.63, "F7": -0.84, "H8": 0.44}, "work_function_eV": {"clean": 4.63, "with_it": 5.59}, "d_band_centre_of_the_bonded_atoms_when_clean_eV": -0.31, "largest_move_of_a_slab_atom_Å": 0.14}}, "notes": ["WF6* is taken as it lands from the gas, with no full bond from its W to the slab. A form with one may be much lower, and may be the one in which it lands on another face.", "Past the top further bonds part, to give WF4* + HF* + F*, so the path doesn't end at the equation's products, and any backward rate follows only from detailed balance."], "run_times": ["a search for a fragment's poses with the learned potential PET-MAD (91 atoms): 800 s on 16 vCPUs (AMD EPYC).", "a search for a step's saddles with the learned potential PET-MAD (92 atoms): 4,883 s on 16 vCPUs (AMD EPYC).", "rev-vdW-DF2 search for a saddle and its ends in our DFT code, with the learned potential PET-MAD choosing the steps (92 atoms): 6,446 s on 16 vCPUs (AMD EPYC).", "rev-vdW-DF2 relaxation of a slab in our DFT code (84 atoms): 26 s on 16 vCPUs (AMD EPYC).", "rev-vdW-DF2 single point on a slab in our DFT code, with a search for lower electronic states, 3 runs (84 to 92 atoms): 15 to 337 s each on 16 vCPUs (AMD EPYC).", "r²SCAN+rVV10 single point on a slab in our DFT code, with a search for lower electronic states, 2 runs (84 to 92 atoms): 90 to 213 s each on 16 vCPUs (AMD EPYC).", "optB88-vdW single point on a slab in our DFT code, with a search for lower electronic states, 2 runs (84 to 92 atoms): 30 to 74 s each on 16 vCPUs (AMD EPYC).", "RPBE single point on a slab in our DFT code, with a search for lower electronic states, 2 runs (84 to 92 atoms): 39 to 51 s each on 16 vCPUs (AMD EPYC, Intel Xeon).", "searches for saddles and their ends with a learned potential, and not DFT (92 atoms): 13 s on one shared H100.", "rev-vdW-DF2 force constants of an adsorbate by finite differences in our DFT code, 2 runs (92 atoms): 370 to 475 s each on 16 vCPUs (AMD EPYC)."]}